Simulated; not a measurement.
{"pair": "Mn–Nb", "atomic_numbers": [25, 41], "series": ["Short-range repulsion between Mn and another atom", "Short-range repulsion between Nb and another atom"], "about": "The energy of two neutral atoms as they're pushed together, over that of the separate atoms in the same method. It sets how an ion scatters and slows in plasma etching, sputtering and implantation. Each value is that of the lowest electronic state found with the nuclei at rest. A real collision can be too fast to stay in that state, and can eject electrons, and in a solid the neighbours change the last few eV.", "method": "All-electron calculations in PySCF, spin-unrestricted, with scalar relativity (spin-free X2C), Gaussian nuclei, density fitting and no spin–orbit coupling. The basis is Dyall's uncontracted all-electron triple-zeta one, to which we added even-tempered diffuse functions, and d and f functions in its gaps. It has no counterpoise correction. Of the functionals, r²SCAN is the main one, and only ωB97M-V has a term for dispersion.", "search": "At each distance r²SCAN searched the spins and the numbers of filled σ, π, δ and φ orbitals, in the like double-zeta basis, with real orbitals and the symmetry C2v. It moved one electron at a time, tried the neighbouring distances' configurations and orbitals, and tried opposite spins on the two atoms. The other methods ranked up to twelve of its configurations within 2 eV of its lowest, in that basis. Its own lowest few and each of theirs were then run in the triple-zeta basis, where each method gives its lowest. They all start from r²SCAN's orbitals, so they can miss a state that it puts higher or lacks, as where Hartree–Fock would part the two spins further, or slide into another of the same symmetry. No solution's stability was tested, so one may be a saddle point, and too high. For each free atom, up to eight within 2 eV were run in every method. A d-block atom was also run from every high-spin filling of its s and d orbitals, and of their hybrids. Under about 100 eV, Hartree–Fock then made a like search of its own for the pair, and gives the lower of its two results. MP2 and CCSD(T) weren't run on that search's states.", "correlated_methods": "CCSD(T) is unrestricted MP2 in the triple-zeta basis, plus the difference between CCSD(T) and MP2 in the double-zeta one, without its highest empty orbitals. For the pair it's the lowest over the configurations that are lowest in r²SCAN, ωB97M-V or MP2. A run with an amplitude over 0.6 has broken down, and isn't counted, for the pair or for an atom. CCSD(T) also needs the same Hartree–Fock determinant in both bases. So under 100 eV it isn't given where a jump in the difference between their MP2 correlation energies suggests otherwise, as at about 0.2% of points. MP2 and CCSD(T) correlate the outer 28 of the 66 electrons, and are given only at distances where a gap still lies between those and the rest. In MP2 tests of four heavy pairs that freeze shallow shells, that raised the repulsion by up to 4% at 20 to 110 eV, and by up to 16% at a few eV.", "formulas": "ZBL, Kr–C and Molière aren't calculations of this pair. They're the general screened Coulomb formulas that simulators of sputtering and implantation use, with the last two on Firsov's screening length, as in SDTrimSP's manual (Mutzke et al., report IPP 2019-02).", "numerical_checks": "A sample of 89 pairs was searched again, about twice as widely. Atoms with open d shells are the hardest to search, and there is one such atom in 39 of those pairs, and two in 14. Of the sample's 1845 distances, the second search was over 0.05 eV lower at 5 (at worst by 0.08 eV, for Mg–La at 2.2 Å, or 4% of its energy of 2.11 eV), and the first at 4 (at worst by 0.12 eV, for Br–Zr at 2 Å, or 7.1% of its energy of -1.67 eV). At 24 test geometries of 12 pairs, a much finer grid, exact integrals on the same density, and dropping fewer nearly dependent functions each moved r²SCAN's repulsion by at most 0.004 eV, and at most 0.7%.", "lab_check": "This sort of pair hasn't been checked against measurements, which we have only for pairs of noble gases. Pairs of noble gases missed our check against 26 curves of 14 pairs, which were fitted to the scattering of fast beams between 1954 and 1974, and mostly come from one review (Leonas, Sov. Phys. Usp. 15, 266 (1973)). At the middles of those curves, from 0.4 to 78 eV, r²SCAN's closest approach is off by a mean 5.4% (the mark was 5%, the signed mean is +3.7% and the worst 13%), CCSD(T)'s by 5.4% and the ZBL formula's by 9.7%. In its changes between pairs, of a mean 0.61 Å, r²SCAN is off by 21% (the mark was a third), with the right sign in 219 of the 222 over 0.1 Å.", "doubts": ["Some of these results are doubtful; see the notes after them."], "free_atoms_in_r²SCAN": {"Mn": {"spin": 5, "highest_filled_level_eV": -4.55}, "Nb": {"spin": 5, "highest_filled_level_eV": -3.62}}, "energies_eV": [{"distance_Å": 0.25, "r²SCAN": 10464.9, "LDA": 10440.6, "PBE0": 10458.9, "ωB97M-V": 10463.8, "Hartree–Fock": 10475.0, "ZBL": 10616.0, "Kr–C": 10429.5, "Molière": 10449.5}, {"distance_Å": 0.3, "r²SCAN": 6894.0, "LDA": 6874.2, "PBE0": 6889.8, "ωB97M-V": 6893.9, "Hartree–Fock": 6905.8, "ZBL": 6875.3, "Kr–C": 6799.1, "Molière": 7058.3}, {"distance_Å": 0.35, "r²SCAN": 4586.5, "LDA": 4570.9, "PBE0": 4583.5, "ωB97M-V": 4586.5, "Hartree–Fock": 4595.2, "MP2": 4590.2, "CCSD(T)": 4591.2, "ZBL": 4648.3, "Kr–C": 4616.1, "Molière": 4989.2}, {"distance_Å": 0.4, "r²SCAN": 3189.3, "LDA": 3176.0, "PBE0": 3187.6, "ωB97M-V": 3189.8, "Hartree–Fock": 3199.1, "MP2": 3191.8, "CCSD(T)": 3193.7, "ZBL": 3250.0, "Kr–C": 3232.8, "Molière": 3641.0}, {"distance_Å": 0.45, "r²SCAN": 2288.6, "LDA": 2277.0, "PBE0": 2287.3, "ωB97M-V": 2289.0, "Hartree–Fock": 2298.7, "MP2": 2290.3, "CCSD(T)": 2292.3, "ZBL": 2334.6, "Kr–C": 2321.1, "Molière": 2718.9}, {"distance_Å": 0.5, "r²SCAN": 1672.9, "LDA": 1662.4, "PBE0": 1671.5, "ωB97M-V": 1673.2, "Hartree–Fock": 1681.4, "MP2": 1674.8, "CCSD(T)": 1676.1, "ZBL": 1714.4, "Kr–C": 1701.3, "Molière": 2065.2}, {"distance_Å": 0.6, "r²SCAN": 942.6, "LDA": 934.9, "PBE0": 941.8, "ωB97M-V": 943.1, "Hartree–Fock": 950.1, "MP2": 943.8, "CCSD(T)": 945.2, "ZBL": 973.7, "Kr–C": 960.8, "Molière": 1234.9}, {"distance_Å": 0.7, "r²SCAN": 525.4, "LDA": 518.7, "PBE0": 524.8, "ωB97M-V": 525.5, "Hartree–Fock": 533.3, "MP2": 524.0, "CCSD(T)": 526.5, "ZBL": 582.8, "Kr–C": 571.5, "Molière": 763.1}, {"distance_Å": 0.8, "r²SCAN": 289.1, "LDA": 283.7, "PBE0": 288.7, "ωB97M-V": 289.2, "Hartree–Fock": 296.6, "MP2": 286.9, "CCSD(T)": 289.6, "ZBL": 362.5, "Kr–C": 353.5, "Molière": 482.2}, {"distance_Å": 0.9, "r²SCAN": 162.9, "LDA": 158.2, "PBE0": 162.8, "ωB97M-V": 163.1, "Hartree–Fock": 171.0, "MP2": 160.1, "CCSD(T)": 163.3, "ZBL": 232.4, "Kr–C": 225.1, "Molière": 309.7}, {"distance_Å": 1.0, "r²SCAN": 93.29, "LDA": 88.91, "PBE0": 93.41, "ωB97M-V": 93.68, "Hartree–Fock": 102.2, "MP2": 89.7, "CCSD(T)": 93.66, "ZBL": 152.7, "Kr–C": 146.6, "Molière": 201.5}, {"distance_Å": 1.1, "r²SCAN": 53.14, "LDA": 48.91, "PBE0": 53.48, "ωB97M-V": 53.75, "Hartree–Fock": 63.12, "MP2": 48.81, "CCSD(T)": 53.54, "ZBL": 102.5, "Kr–C": 97.14, "Molière": 132.4}, {"distance_Å": 1.2, "r²SCAN": 29.2, "LDA": 25.03, "PBE0": 29.78, "ωB97M-V": 30.06, "Hartree–Fock": 40.2, "MP2": 23.57, "CCSD(T)": 29.53, "ZBL": 70.07, "Kr–C": 65.21, "Molière": 87.76}, {"distance_Å": 1.3, "r²SCAN": 14.88, "LDA": 10.75, "PBE0": 15.7, "ωB97M-V": 16.0, "Hartree–Fock": 26.49, "MP2": 7.421, "CCSD(T)": 15.16, "ZBL": 48.72, "Kr–C": 44.24, "Molière": 58.57}, {"distance_Å": 1.4, "r²SCAN": 6.56, "LDA": 2.465, "PBE0": 7.615, "ωB97M-V": 7.957, "Hartree–Fock": 18.02, "MP2": -2.795, "CCSD(T)": 6.762, "ZBL": 34.4, "Kr–C": 30.26, "Molière": 39.32}, {"distance_Å": 1.5, "r²SCAN": 2.009, "LDA": -2.064, "PBE0": 3.272, "ωB97M-V": 3.677, "Hartree–Fock": 12.72, "MP2": -8.593, "CCSD(T)": 2.263, "ZBL": 24.63, "Kr–C": 20.84, "Molière": 26.53}, {"distance_Å": 1.6, "r²SCAN": -0.257, "LDA": -4.287, "PBE0": 1.027, "ωB97M-V": 1.547, "Hartree–Fock": 9.251, "MP2": -8.521, "CCSD(T)": 0.26, "ZBL": 17.87, "Kr–C": 14.43, "Molière": 17.98}, {"distance_Å": 1.8, "r²SCAN": -1.825, "LDA": -5.206, "PBE0": -0.758, "ωB97M-V": -0.134, "Hartree–Fock": 4.997, "MP2": 0.794, "CCSD(T)": -1.248, "ZBL": 9.735, "Kr–C": 7.011, "Molière": 8.354}], "closest_approach": {"about": "The turning point of a head-on collision with that energy in the centre-of-mass frame, by interpolating each method's energies.", "values": [{"energy_eV": 1, "distance_Å": {"r²SCAN": 1.536, "LDA": 1.426, "PBE0": 1.602, "ωB97M-V": 1.636, "MP2": 1.356, "CCSD(T)": 1.553, "ZBL": 2.669, "Kr–C": 2.357, "Molière": 2.37}, "formulas'_errors_in_%_of_r²SCAN's_distance": {"ZBL": 73.8, "Kr–C": 53.5, "Molière": 54.3}, "of_the_methods_but_Hartree–Fock": {"spread_in_%_of_r²SCAN's_distance": 18.2, "against_ZBL": "all stop the atoms closer together"}}, {"energy_eV": 3, "distance_Å": {"r²SCAN": 1.472, "LDA": 1.391, "PBE0": 1.509, "ωB97M-V": 1.526, "MP2": 1.337, "CCSD(T)": 1.477, "ZBL": 2.228, "Kr–C": 2.04, "Molière": 2.072}, "formulas'_errors_in_%_of_r²SCAN's_distance": {"ZBL": 51.4, "Kr–C": 38.6, "Molière": 40.8}, "of_the_methods_but_Hartree–Fock": {"spread_in_%_of_r²SCAN's_distance": 12.8, "against_ZBL": "all stop the atoms closer together"}}, {"energy_eV": 10, "distance_Å": {"r²SCAN": 1.351, "LDA": 1.307, "PBE0": 1.364, "ωB97M-V": 1.368, "Hartree–Fock": 1.575, "MP2": 1.281, "CCSD(T)": 1.354, "ZBL": 1.791, "Kr–C": 1.701, "Molière": 1.753}, "formulas'_errors_in_%_of_r²SCAN's_distance": {"ZBL": 32.5, "Kr–C": 25.9, "Molière": 29.7}, "of_the_methods_but_Hartree–Fock": {"spread_in_%_of_r²SCAN's_distance": 6.5, "against_ZBL": "all stop the atoms closer together"}}, {"energy_eV": 30, "distance_Å": {"r²SCAN": 1.196, "LDA": 1.175, "PBE0": 1.199, "ωB97M-V": 1.2, "Hartree–Fock": 1.269, "MP2": 1.17, "CCSD(T)": 1.197, "ZBL": 1.44, "Kr–C": 1.402, "Molière": 1.469}, "formulas'_errors_in_%_of_r²SCAN's_distance": {"ZBL": 20.5, "Kr–C": 17.3, "Molière": 22.8}, "of_the_methods_but_Hartree–Fock": {"spread_in_%_of_r²SCAN's_distance": 2.5, "against_ZBL": "all stop the atoms closer together"}}, {"energy_eV": 100, "distance_Å": {"r²SCAN": 0.988, "LDA": 0.98, "PBE0": 0.988, "ωB97M-V": 0.988, "Hartree–Fock": 1.004, "MP2": 0.981, "CCSD(T)": 0.988, "ZBL": 1.106, "Kr–C": 1.093, "Molière": 1.168}, "formulas'_errors_in_%_of_r²SCAN's_distance": {"ZBL": 12.0, "Kr–C": 10.7, "Molière": 18.3}, "of_the_methods_but_Hartree–Fock": {"spread_in_%_of_r²SCAN's_distance": 0.9, "against_ZBL": "all stop the atoms closer together"}}, {"energy_eV": 300, "distance_Å": {"r²SCAN": 0.794, "LDA": 0.791, "PBE0": 0.793, "ωB97M-V": 0.794, "Hartree–Fock": 0.798, "MP2": 0.792, "CCSD(T)": 0.794, "ZBL": 0.842, "Kr–C": 0.836, "Molière": 0.907}, "formulas'_errors_in_%_of_r²SCAN's_distance": {"ZBL": 6.1, "Kr–C": 5.3, "Molière": 14.3}, "of_the_methods_but_Hartree–Fock": {"spread_in_%_of_r²SCAN's_distance": 0.4, "against_ZBL": "all stop the atoms closer together"}}, {"energy_eV": 1000, "distance_Å": {"r²SCAN": 0.59, "LDA": 0.588, "PBE0": 0.59, "ωB97M-V": 0.59, "Hartree–Fock": 0.591, "MP2": 0.59, "CCSD(T)": 0.59, "ZBL": 0.595, "Kr–C": 0.593, "Molière": 0.643}, "formulas'_errors_in_%_of_r²SCAN's_distance": {"ZBL": 0.9, "Kr–C": 0.5, "Molière": 9.1}, "of_the_methods_but_Hartree–Fock": {"spread_in_%_of_r²SCAN's_distance": 0.3, "against_ZBL": "all stop the atoms closer together"}}, {"energy_eV": 3000, "distance_Å": {"r²SCAN": 0.4089, "LDA": 0.4083, "PBE0": 0.4088, "ωB97M-V": 0.4089, "Hartree–Fock": 0.4094, "MP2": 0.409, "CCSD(T)": 0.4091, "ZBL": 0.4118, "Kr–C": 0.411, "Molière": 0.4328}, "formulas'_errors_in_%_of_r²SCAN's_distance": {"ZBL": 0.7, "Kr–C": 0.5, "Molière": 5.8}, "of_the_methods_but_Hartree–Fock": {"spread_in_%_of_r²SCAN's_distance": 0.2, "against_ZBL": "all stop the atoms closer together"}}]}, "momentum_transfer_cross_section": {"about": "The classical scattering integral of 1 − cos θ over the impact area, at that energy in the centre-of-mass frame, by our own quadrature. A calculated curve counts only where it's positive, so the pair's attraction is left out. The nuclear stopping is the energy that the moving atom loses to one at rest, integrated over the impact area, and so is that area times half its loss in a head-on collision. It's for the elements' mean masses, and leaves out electronic stopping.", "values": [{"energy_eV": 100, "area_Å²": {"r²SCAN": 3.49, "LDA": 3.43, "PBE0": 3.48, "ωB97M-V": 3.48, "CCSD(T)": 3.49, "ZBL": 4.51, "Kr–C": 4.38, "Molière": 4.94}, "formulas'_errors_in_%_of_r²SCAN's_area": {"ZBL": 29.4, "Kr–C": 25.6, "Molière": 41.5}, "nuclear_stopping": {"Mn on Nb": {"energy_in_the_laboratory_eV": 159, "eV_Å²": {"r²SCAN": 259.0, "ZBL": 335.0}}, "Nb on Mn": {"energy_in_the_laboratory_eV": 269, "eV_Å²": {"r²SCAN": 439.0, "ZBL": 567.0}}}}, {"energy_eV": 300, "area_Å²": {"r²SCAN": 2.31, "LDA": 2.29, "PBE0": 2.3, "ωB97M-V": 2.3, "CCSD(T)": 2.31, "ZBL": 2.69, "Kr–C": 2.65, "Molière": 3.09}, "formulas'_errors_in_%_of_r²SCAN's_area": {"ZBL": 16.4, "Kr–C": 14.6, "Molière": 33.7}, "nuclear_stopping": {"Mn on Nb": {"energy_in_the_laboratory_eV": 477, "eV_Å²": {"r²SCAN": 515.0, "ZBL": 599.0}}, "Nb on Mn": {"energy_in_the_laboratory_eV": 807, "eV_Å²": {"r²SCAN": 871.0, "ZBL": 1010.0}}}}, {"energy_eV": 1000, "area_Å²": {"r²SCAN": 1.34, "LDA": 1.34, "PBE0": 1.34, "ωB97M-V": 1.34, "CCSD(T)": 1.34, "ZBL": 1.4, "Kr–C": 1.39, "Molière": 1.64}, "formulas'_errors_in_%_of_r²SCAN's_area": {"ZBL": 4.3, "Kr–C": 3.4, "Molière": 22.7}, "nuclear_stopping": {"Mn on Nb": {"energy_in_the_laboratory_eV": 1591, "eV_Å²": {"r²SCAN": 996.0, "ZBL": 1040.0}}, "Nb on Mn": {"energy_in_the_laboratory_eV": 2691, "eV_Å²": {"r²SCAN": 1680.0, "ZBL": 1760.0}}}}, {"energy_eV": 3000, "area_Å²": {"r²SCAN": 0.695, "LDA": 0.693, "PBE0": 0.695, "ωB97M-V": 0.695, "CCSD(T)": 0.696, "ZBL": 0.701, "Kr–C": 0.698, "Molière": 0.802}, "formulas'_errors_in_%_of_r²SCAN's_area": {"ZBL": 0.9, "Kr–C": 0.4, "Molière": 15.4}, "nuclear_stopping": {"Mn on Nb": {"energy_in_the_laboratory_eV": 4774, "eV_Å²": {"r²SCAN": 1550.0, "ZBL": 1560.0}}, "Nb on Mn": {"energy_in_the_laboratory_eV": 8073, "eV_Å²": {"r²SCAN": 2620.0, "ZBL": 2640.0}}}}]}, "electronic_states": {"about": "In r²SCAN. The screening is the energy as a share of the bare nuclei's repulsion. The spin is the excess of electrons with one spin over those with the other, or 2S. Where S² is well over S(S + 1), the determinant mixes several spin states, and its spin needn't be the true ground state's. Other methods' spins are given where their lowest configuration's differs. A dipole is positive if the second atom's end is. The next configuration's energy is over the lowest's, and is given only where one that was run lies within 1 eV. It has to differ in its numbers of σ, π, δ or φ electrons, or of doubly filled orbitals.", "values": [{"distance_Å": 0.25, "screening": 0.177, "electrons": "26 σ, 28 π, 12 δ", "spin": 0, "S²": 0.0, "highest_filled_level_eV": -5.62, "dipole_D": 5.68, "starts_tried": 7}, {"distance_Å": 0.3, "screening": 0.14, "electrons": "28 σ, 26 π, 12 δ", "spin": 2, "S²": 2.02, "highest_filled_level_eV": -5.68, "dipole_D": 3.43, "starts_tried": 12}, {"distance_Å": 0.35, "screening": 0.109, "electrons": "28 σ, 26 π, 12 δ", "spin": 2, "S²": 2.02, "highest_filled_level_eV": -5.43, "dipole_D": 2.81, "next_configuration_eV": 0.54, "starts_tried": 18}, {"distance_Å": 0.4, "screening": 0.0864, "electrons": "27 σ, 27 π, 12 δ", "spin": 2, "S²": 2.01, "highest_filled_level_eV": -5.91, "dipole_D": 1.6, "spin_in_other_methods": {"LDA": 0, "PBE0": 0, "ωB97M-V": 0, "MP2": 0, "CCSD(T)": 0}, "next_configuration_eV": 0.03, "starts_tried": 18}, {"distance_Å": 0.45, "screening": 0.0698, "electrons": "28 σ, 28 π, 10 δ", "spin": 2, "S²": 2.06, "highest_filled_level_eV": -4.68, "dipole_D": -0.09, "next_configuration_eV": 0.31, "starts_tried": 22}, {"distance_Å": 0.5, "screening": 0.0567, "electrons": "28 σ, 28 π, 10 δ", "spin": 2, "S²": 2.18, "highest_filled_level_eV": -3.65, "dipole_D": -1.02, "next_configuration_eV": 0.75, "starts_tried": 21}, {"distance_Å": 0.6, "screening": 0.0383, "electrons": "29 σ, 28 π, 9 δ", "spin": 2, "S²": 2.01, "highest_filled_level_eV": -2.94, "dipole_D": 1.65, "next_configuration_eV": 0.23, "starts_tried": 22}, {"distance_Å": 0.7, "screening": 0.0249, "electrons": "30 σ, 28 π, 8 δ", "spin": 0, "S²": 0.0, "highest_filled_level_eV": -3.73, "dipole_D": -0.8, "starts_tried": 14}, {"distance_Å": 0.8, "screening": 0.0157, "electrons": "30 σ, 28 π, 8 δ", "spin": 0, "S²": 0.0, "highest_filled_level_eV": -3.89, "dipole_D": -0.44, "starts_tried": 10}, {"distance_Å": 0.9, "screening": 0.00993, "electrons": "30 σ, 28 π, 8 δ", "spin": 0, "S²": 0.0, "highest_filled_level_eV": -3.84, "dipole_D": -0.04, "starts_tried": 8}, {"distance_Å": 1.0, "screening": 0.00632, "electrons": "30 σ, 28 π, 8 δ", "spin": 0, "S²": 0.0, "highest_filled_level_eV": -3.77, "dipole_D": 0.17, "starts_tried": 8}, {"distance_Å": 1.1, "screening": 0.00396, "electrons": "30 σ, 28 π, 8 δ", "spin": 0, "S²": 0.12, "highest_filled_level_eV": -3.76, "dipole_D": 0.32, "next_configuration_eV": 0.87, "starts_tried": 12}, {"distance_Å": 1.2, "screening": 0.00237, "electrons": "30 σ, 28 π, 8 δ", "spin": 0, "S²": 0.26, "highest_filled_level_eV": -3.8, "dipole_D": 0.44, "next_configuration_eV": 0.76, "starts_tried": 21}, {"distance_Å": 1.3, "screening": 0.00131, "electrons": "30 σ, 28 π, 8 δ", "spin": 0, "S²": 0.3, "highest_filled_level_eV": -3.87, "dipole_D": 0.51, "next_configuration_eV": 0.74, "starts_tried": 21}, {"distance_Å": 1.4, "screening": 0.000622, "electrons": "30 σ, 28 π, 8 δ", "spin": 0, "S²": 0.28, "highest_filled_level_eV": -3.97, "dipole_D": 0.59, "next_configuration_eV": 0.79, "starts_tried": 21}, {"distance_Å": 1.5, "screening": 0.000204, "electrons": "30 σ, 28 π, 8 δ", "spin": 0, "S²": 0.24, "highest_filled_level_eV": -4.09, "dipole_D": 0.69, "next_configuration_eV": 0.9, "starts_tried": 26}, {"distance_Å": 1.6, "screening": -2.79e-05, "electrons": "30 σ, 28 π, 8 δ", "spin": 0, "S²": 0.48, "highest_filled_level_eV": -4.27, "dipole_D": 0.82, "spin_in_other_methods": {"MP2": 2}, "starts_tried": 26}, {"distance_Å": 1.8, "screening": -0.000223, "electrons": "30 σ, 28 π, 8 δ", "spin": 0, "S²": 1.94, "highest_filled_level_eV": -4.13, "dipole_D": 1.04, "starts_tried": 32}]}, "convergence_with_the_basis": [{"distance_Å": 0.4, "r²SCAN_eV": {"double_zeta": 3221.9, "triple_zeta": 3189.3, "quadruple_zeta": 3184.8}, "triple_over_quadruple_in_%": 0.1}, {"distance_Å": 0.8, "r²SCAN_eV": {"double_zeta": 292.7, "triple_zeta": 289.1, "quadruple_zeta": 288.2}, "triple_over_quadruple_in_%": 0.3}, {"distance_Å": 1.2, "r²SCAN_eV": {"double_zeta": 29.72, "triple_zeta": 29.2, "quadruple_zeta": 28.99}, "triple_over_quadruple_in_%": 0.7}, {"distance_Å": 1.5, "r²SCAN_eV": {"double_zeta": 2.132, "triple_zeta": 2.009, "quadruple_zeta": 1.94}, "triple_over_quadruple_in_%": 3.5}], "against_VASP": {"about": "How close VASP's PAW files can come. These are other runs than those above: r²SCAN without spin and with Fermi smearing of 0.3 eV, for the pair and its atoms, so that both codes treat spin and occupations alike. The values are free energies. VASP had its PBE-made files, a cubic box of 11 Å and the stated cutoff. Its error is against PySCF with all electrons, and includes those of its frozen cores, its overlapping spheres, its cutoff and its box, and that of PySCF's basis. The box's reached 3.5% in tests with Cs, at 3 eV. VASP's error is given as a percentage only where the all-electron repulsion is over 3 eV. A null is a run that didn't converge or finish, as VASP's may not where its spheres overlap far.", "values": [{"distance_Å": 0.9, "all_electrons_eV": 156.2, "VASP_eV": {"Mn and Nb_pv at 400 eV": 136.6, "Mn_pv and Nb_sv at 400 eV": 149.8, "Mn_sv_GW and Nb_sv_GW at 900 eV": 191.0}, "error_in_%": {"Mn and Nb_pv at 400 eV": -12.6, "Mn_pv and Nb_sv at 400 eV": -4.1, "Mn_sv_GW and Nb_sv_GW at 900 eV": 22.2}}, {"distance_Å": 1.0, "all_electrons_eV": 86.59, "VASP_eV": {"Mn and Nb_pv at 400 eV": 81.6, "Mn_pv and Nb_sv at 400 eV": 85.28, "Mn_sv_GW and Nb_sv_GW at 900 eV": 102.4}, "error_in_%": {"Mn and Nb_pv at 400 eV": -5.8, "Mn_pv and Nb_sv at 400 eV": -1.5, "Mn_sv_GW and Nb_sv_GW at 900 eV": 18.3}}, {"distance_Å": 1.1, "all_electrons_eV": 46.42, "VASP_eV": {"Mn and Nb_pv at 400 eV": 46.46, "Mn_pv and Nb_sv at 400 eV": 45.93, "Mn_sv_GW and Nb_sv_GW at 900 eV": 52.49}, "error_in_%": {"Mn and Nb_pv at 400 eV": 0.1, "Mn_pv and Nb_sv at 400 eV": -1.1, "Mn_sv_GW and Nb_sv_GW at 900 eV": 13.1}}, {"distance_Å": 1.2, "all_electrons_eV": 22.48, "VASP_eV": {"Mn and Nb_pv at 400 eV": 23.82, "Mn_pv and Nb_sv at 400 eV": 22.12, "Mn_sv_GW and Nb_sv_GW at 900 eV": 24.7}, "error_in_%": {"Mn and Nb_pv at 400 eV": 5.9, "Mn_pv and Nb_sv at 400 eV": -1.6, "Mn_sv_GW and Nb_sv_GW at 900 eV": 9.9}}, {"distance_Å": 1.3, "all_electrons_eV": 8.173, "VASP_eV": {"Mn and Nb_pv at 400 eV": 9.716, "Mn_pv and Nb_sv at 400 eV": 8.374, "Mn_sv_GW and Nb_sv_GW at 900 eV": 8.896}, "error_in_%": {"Mn and Nb_pv at 400 eV": 18.9, "Mn_pv and Nb_sv at 400 eV": 2.5, "Mn_sv_GW and Nb_sv_GW at 900 eV": 8.8}}, {"distance_Å": 1.4, "all_electrons_eV": -0.135, "VASP_eV": {"Mn and Nb_pv at 400 eV": 1.378, "Mn_pv and Nb_sv at 400 eV": 0.601, "Mn_sv_GW and Nb_sv_GW at 900 eV": 0.03}}, {"distance_Å": 1.5, "all_electrons_eV": -4.681, "VASP_eV": {"Mn and Nb_pv at 400 eV": -3.344, "Mn_pv and Nb_sv at 400 eV": -3.75, "Mn_sv_GW and Nb_sv_GW at 900 eV": -4.669}}, {"distance_Å": 1.6, "all_electrons_eV": -6.92, "VASP_eV": {"Mn and Nb_pv at 400 eV": -5.865, "Mn_pv and Nb_sv at 400 eV": -6.089, "Mn_sv_GW and Nb_sv_GW at 900 eV": -6.924}}, {"distance_Å": 1.8, "all_electrons_eV": -7.909, "VASP_eV": {"Mn and Nb_pv at 400 eV": -7.444, "Mn_pv and Nb_sv at 400 eV": -7.546, "Mn_sv_GW and Nb_sv_GW at 900 eV": -7.901}}, {"distance_Å": 2.0, "all_electrons_eV": -7.102, "VASP_eV": {"Mn and Nb_pv at 400 eV": -6.952, "Mn_pv and Nb_sv at 400 eV": -6.992, "Mn_sv_GW and Nb_sv_GW at 900 eV": -7.091}}, {"distance_Å": 2.2, "all_electrons_eV": -5.878, "VASP_eV": {"Mn and Nb_pv at 400 eV": -5.827, "Mn_pv and Nb_sv at 400 eV": -5.838, "Mn_sv_GW and Nb_sv_GW at 900 eV": -5.868}}]}, "notes_on_the_results": {"doubts": ["At 1.1, 1.2, 1.3, 1.4, 1.5, 1.6 Å a coupled-cluster amplitude is over 0.25, so one determinant describes the pair poorly, and MP2 and CCSD(T) are less sure there.", "At 1.2, 1.3, 1.4, 1.5, 1.6, 1.8 Å MP2 is over 1.5 eV and over 10% from CCSD(T), so its second order isn't enough there."]}, "run_times": ["a free atom's levels in PySCF, in r²SCAN and then Hartree–Fock, to choose its frozen core, 2 runs (1 atoms): 7 to 13 s each on 16 vCPUs (AMD EPYC).", "all-electron runs of a free atom in PySCF: a search of its configurations in r²SCAN, and then LDA, PBE0, ωB97M-V, Hartree–Fock, MP2 and CCSD(T), 2 runs (1 atoms): 37 to 170 s each on 16 vCPUs (AMD EPYC).", "all-electron runs of the pair at each distance in PySCF: a search of its configurations in r²SCAN, and then LDA, PBE0, ωB97M-V, Hartree–Fock, MP2 and CCSD(T) (2 atoms): 8,261 s on 32 vCPUs (Intel Xeon).", "a search of the pair's configurations, in all-electron Hartree–Fock in PySCF (2 atoms): 1,742 s on 16 vCPUs (Intel Xeon).", "all-electron runs of a free atom in PySCF, from each high-spin filling of its s and d orbitals: r²SCAN, LDA, PBE0, ωB97M-V, Hartree–Fock, MP2 and CCSD(T), 2 runs (1 atoms): 79 to 182 s each on 16 vCPUs (AMD EPYC, Intel Xeon).", "all-electron r²SCAN single points without spin in PySCF, of the pair and its atoms (2 atoms): 256 s on 16 vCPUs (AMD EPYC)."]}